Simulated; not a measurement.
{"formula": "Ni3Ir", "space_group": "Pm-3m", "property": "relaxed structure and formation energy", "method": {"name": "r²SCAN", "program": "our DFT code", "known_error": "On magnetic metals in our tests, it missed measured formation enthalpies by 0.08 eV per atom and volumes by 2% on average. Its competing phases and elements may have used any of our builds. Put on one zero, their energies agreed within 0.13 meV per atom in nine of ten, but about one magnetic run in fifty ended in another state."}, "notes": ["A learned potential took the relaxation's first steps, and DFT finished it. No distortion of lower symmetry was looked for, except any that an order of spins or orbitals brings, so the crystal may be unstable against one.", "The values with spin–orbit coupling rest on a further run, with no atom moved and the spins started along c. All the others leave it out.", "The hull is built from a list of measured and predicted phases of these elements, in the same method. Most of those were relaxed by a learned potential and then loosely by DFT, which in a few left the potential's cell as it was.", "In our tests the cohesive energies of 22 transition metals missed by 0.4 eV per atom on average, and a compound carries its elements' errors in proportion.", "The states at the Fermi level are averaged over about 0.1 eV.", "The formation energy is relative to ferromagnetic fcc Ni and fcc Ir.", "r²SCAN can give a metal moments that are too large, or that the real one lacks, and can choose the wrong order."], "structure": {"cell": {"a": 3.598}, "sites": [["Ni", "3c", 0, 0.5, 0.5], ["Ir", "1a", 0, 0, 0]], "relaxed_in": "r²SCAN", "before_relaxation": {"source": "a calculated one from the Alexandria database", "space_group": "Pm-3m", "cell": {"a": 3.615}, "sites": [["Ni", "3c", 0, 0.5, 0.5], ["Ir", "1a", 0, 0, 0]]}}, "values": {"formation_energy_eV_per_atom": 0.041, "energy_above_hull_meV_per_atom": 51, "cohesive_energy_eV_per_atom": 5.23, "band_gap_eV": 0.0, "states_at_fermi_level_per_eV_per_atom": 1.36, "unenhanced_sommerfeld_coefficient_mJ_per_K2_per_mol_of_atoms": 3.21, "density_g_per_cm3": 13.13, "volume_Å3_per_atom": 11.65, "magnetic_order": "ferromagnetic", "kind_of_order_is_decided_in_this_method": true, "net_moment_μB_per_formula_unit": 3.31, "formation_energy_with_spin_orbit_eV_per_atom": 0.033, "band_gap_with_spin_orbit_eV": 0.0, "states_at_fermi_level_with_spin_orbit_per_eV_per_atom": 1.37, "dimensions_of_bonding": 3, "is_polar": false, "nearest_neighbours_Å": {"Ni–Ir": 2.54, "Ni–Ni": 2.54}, "neighbours": {"Ni": "8 Ni at 2.54 Å and 4 Ir at 2.54 Å [cuboctahedron]", "Ir": "12 Ni at 2.54 Å [cuboctahedron]"}, "shortest_distances_of_other_pairs_Å": {"Ir–Ir": 3.6}, "lowest_mixture_of_other_formulas": [{"formula": "NiIr", "space_group": "I4_1/amd", "share_of_atoms": 0.5, "formation_energy_eV_per_atom": -0.021, "structure_is_from": "Alexandria"}, {"formula": "Ni", "share_of_atoms": 0.5}], "energy_above_that_mixture_meV_per_atom": 51}, "repeats": [{"of": "relaxation and ground state", "report": ["VASP relaxed Ni₃Ir again in r²SCAN, from our DFT code's structure but with its own starting spins, with VASP's own PAW files and energies of the elements. Our DFT code's values are in brackets.", "It has space group Pm-3m, with a = 3.599 Å (3.598 Å).", "Formation energy: 0.041 eV per atom (0.041).", "Volume: 11.65 Å³ per atom (11.65).", "Gap: 0.00 eV (0.00).", "Net moment: 3.39 μB per formula unit (3.31).", "Largest site moment: 0.95 μB (0.92).", "Magnetism: ferromagnetic, with a net moment of 3.39 μB per formula unit (μ₀M = 0.848 T). The moments within atomic spheres, whose radii are about 0.4 of each atom's shortest bond and so grow with it, are Ni 0.95, Ir 0.71 μB.", "This is the lowest state found from 11 collinear starts. On the structure relaxed from parallel spins, rougher runs with fewer k-points give the states these energies in meV per Ni or Ir atom, by the share of Ni–Ni pairs that are opposed: parallel, 0; all at 2.55 Å and 1/3 at 3.60 Å (0.5 μB on only 2/3 of the Ni and no moment on Ir), +39; no moments, +42; none at 2.55 Å and 1/3 at 3.60 Å (0.4 μB on only 2/3 of the Ni and no moment on Ir), +42. With each relaxed and with the full k-points, the best other state lies 37 meV per Ni or Ir atom higher. The list leaves out further states, from +43 up."], "run_times": {"this_calculation": ["The learned potential PET-OMat, finite-difference Hessian to precondition DFT's relaxation, 4 runs: from 8 s (4 atoms) to 13 s (8 atoms) on 4 vCPUs, summing to 40 s."]}}], "notes_on_the_results": {"notes": ["Another structure of this formula, one from Alexandria in space group Pnma, lies 36 meV per atom below the crystal. That structure has a formation energy of 0.004 eV per atom and 11.7 Å³ per atom, and is listed with 16 atoms in its primitive cell. On its own mesh of k-points, that structure's gap is zero in r²SCAN.", "The relaxed crystal is itself among the listed phases, one built by analogy with a form of CoNi₃."]}, "run_times": {"relaxation_and_ground_state": ["The learned potential PET-OMat, first guess at the structure, which DFT may not use (4 atoms): 7 s on 4 vCPUs (Intel Xeon).", "Our DFT code, r²SCAN single point, 14 runs: from 4 s (4 atoms, 864 k-points, spin-polarised, light settings) to 63 s (8 atoms, 968 k-points, spin-polarised) on 4 vCPUs (Intel Xeon), summing to 3.2 min.", "Our DFT code, r²SCAN single point (16 atoms, 256 k-points, spin-polarised, light settings): 19 s on 16 vCPUs (Intel Xeon).", "Our DFT code, r²SCAN relaxation (4 atoms, 864 k-points, spin-polarised, 4 steps): 15 s on 4 vCPUs (Intel Xeon).", "Our DFT code, r²SCAN relaxation, 2 runs (spin-polarised, 5 steps): 13 s (8 atoms, 432 k-points) and 15 s (4 atoms, 4,394 k-points) on 16 vCPUs (Intel Xeon).", "Our DFT code, r²SCAN single point with band energies (4 atoms, 4,394 k-points, bands at 176 k-points, spin-polarised): 37 s on 4 vCPUs (Intel Xeon).", "Our DFT code, r²SCAN single point with density of states (4 atoms, 2,916 k-points, spin-polarised): 24 s on 4 vCPUs (Intel Xeon).", "Our DFT code, r²SCAN+SOC single point with density of states (4 atoms, 2,916 k-points): 27 s on 16 vCPUs (Intel Xeon).", "Together these used 38 vCPU-minutes."]}}